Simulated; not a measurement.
{"material": "amorphous SiO₂/largely crystalline HfO₂ with an oxide layer of Pr, at 10.9×10¹⁴ cations/cm²", "family": "thinner and thicker dipole layers between amorphous silica and largely crystalline hafnia", "design": {"dopant": "Pr", "codopant": null, "share": 50, "cations": 12}, "added_cations_1e14_per_cm2": {"Pr": 10.88}, "method": "Learned potentials made this structure. NEP89 quenched the two films, and PET-MAD relaxed them, and then, with every mass set to 25 u, melted the middle of the stack at 5000 K, held it at 3200 K for 4.5 ps, cooled it to 1400 K in 9 ps and then to 100 K, and relaxed it. r²SCAN in our DFT code at 500 eV (PAW, Γ point, dipole correction) then relaxed it for up to 12 steps, towards 0.12 eV/Å. Atoms tagged 0 stayed where the potentials put them, and those tagged 2 moved as one body. The undoped stacks' and crystalline oxides' values were calculated beforehand in our DFT code, with the same PAW files. A threshold shift is the vacuum step of a blank, which is the same stack with a layer of HfO₂, less this stack's. The learned potential is poor for open 4f shells, so it melted La in place of Pr, and only the DFT relaxation tells the two apart. There Pr is trivalent, with its 4f electrons held in the core, so their levels are left out of the gap. The blank's layer has as many cations as this one. What HSE06 adds to the blank is taken from a blank with eight. No cell was tested for whether bonds still join the silica to the hafnia.", "check_against_measurements": "At this dose the method failed its check. With La, Al and Y, mean shifts from the blank were 0.37 V off, where predicting no shift gives 0.29, though the three came out in the measured order. From the stack with no layer, which wasn't the check's zero, they were 0.20 V off. The measured values were interpolated or scaled from other doses, and the other elements and quantities are unchecked at this one. No measured shift was compared for Pr.", "limits": "There is no silicon channel, gate metal or fixed charge, and the layer was put at the interface by hand. The potentials have no explicit long-range electrostatics. PET-MAD's energies favour large dipoles more than r²SCAN's do, so it probably exaggerates differences between layers. The slab's free faces can set its gap. The melt's height is fixed by an assumed volume for each oxide, which the added thickness mostly repeats.", "note": "This is one small glass. Its step scatters from glass to glass by 0.6 to 1.2 V, depending on the layer, so only the mean of many is a prediction. A state's shares are as our DFT code divides it among the atoms, and another division would give other shares.", "caution": "Some of these results are doubtful; see the notes after them.", "zero_of_the_shifts": "The blank only adds HfO₂ to HfO₂, which should shift nothing, yet its vacuum step lies 0.41 ± 0.05 V from that of the stack with no layer, for an unknown cause. So the zero of these shifts is unsure by about that much, and those from the blank were mostly more negative than the measured ones.", "threshold_shift_of_all_cells_V": {"mean": -0.858, "standard_error": 0.08, "cells": 127, "mean_from_the_stack_with_no_layer": -0.445}, "r2SCAN": {"vacuum_step_hafnia_less_silica_eV": 0.191, "slab_gap_eV": 3.423, "highest_filled_state_shares": {"O": 0.94, "Si": 0.01, "Hf": 0.03, "Pr": 0.03}, "lowest_empty_state_shares": {"O": 0.63, "Si": 0.19, "Hf": 0.0, "Pr": 0.18}, "threshold_shift_V": -1.628, "largest_force_left_eV_per_angstrom": 0.132, "dopants": {"Pr": {"effective_coordination_number": 5.65, "oxygen_bond_angstrom": 2.434, "share_of_its_oxygens_on_Si": 0.35, "share_of_its_oxygens_on_Hf": 0.67}}, "Si_O_Si_bridges": 40, "oxygens_on_one_Si": 16, "O_O_bonds": 0}, "structure_from_the_learned_potentials": {"cell_angstrom": [10.5, 10.5, 31.0], "elements": "O O O O Si O Si O O O O O Si O O Si Si Si O Si Si O O O Si O Si O O Si O O O Si O O O O O Si Si O O Si O O O O O Si Si O O O O O O Si Si O Si O O O Si Si O O Si O O Si O Hf Hf O O O O O O O O O O O O Hf O O Hf Hf O O O Hf Hf O O Hf O Hf Hf O Hf Hf Hf Hf O O Hf O Hf O O O O O O O O O O Hf O O O O Hf Hf Hf Hf O O O O Hf O Hf O O Hf O O O Pr O Pr Pr Pr Pr O O O O O O Pr Pr Pr O Pr O O O Pr Pr Pr O O O O O O", "tags": "010011110010000101000110111100010010000011101100100010111111000110101101212112222211122112221222111211121121112222121111211121222112122222212111111111111111111111111111111111", "positions_angstrom": [[7.958, 3.794, 7.762], [6.118, 8.441, 10.113], [5.118, 6.359, 5.462], [9.864, 5.05, 6.212], [2.863, 9.829, 9.612], [0.709, 3.237, 9.885], [2.861, 3.219, 13.415], [9.32, 8.686, 15.501], [9.252, 0.925, 7.914], [0.346, 1.408, 5.781], [4.834, 1.611, 10.71], [6.62, 9.999, 7.776], [1.799, 3.466, 8.725], [5.679, 4.941, 7.551], [5.818, 0.955, 5.603], [2.891, 6.418, 13.442], [1.825, 1.175, 6.458], [1.761, 6.786, 16.317], [1.164, 7.209, 6.669], [4.845, 2.131, 6.154], [5.746, 4.946, 5.918], [6.478, 3.467, 9.848], [3.568, 9.222, 14.124], [1.703, 10.051, 6.464], [3.308, 2.113, 10.532], [1.191, 8.287, 16.512], [8.563, 6.131, 12.165], [7.028, 2.222, 12.086], [5.318, 7.782, 7.792], [0.31, 5.913, 7.243], [3.46, 8.271, 6.117], [1.744, 2.617, 14.393], [8.858, 8.914, 8.943], [5.643, 9.071, 8.725], [2.531, 9.08, 11.019], [2.117, 8.838, 8.543], [7.311, 4.863, 5.454], [4.976, 3.59, 5.402], [1.847, 2.175, 7.746], [2.095, 8.552, 6.944], [9.535, 7.526, 9.552], [9.132, 7.259, 13.192], [7.382, 0.93, 9.803], [9.296, 1.217, 6.284], [2.75, 6.815, 14.999], [3.262, 3.399, 9.509], [4.357, 10.012, 9.043], [9.771, 6.56, 8.269], [8.566, 6.719, 10.599], [6.4, 3.652, 8.235], [5.002, 7.804, 6.192], [8.697, 2.614, 5.708], [0.434, 7.693, 10.376], [8.28, 0.032, 5.735], [9.785, 0.436, 10.458], [8.647, 9.832, 13.313], [0.906, 10.202, 14.698], [8.777, 0.088, 9.252], [8.461, 8.428, 14.122], [2.622, 6.559, 17.661], [6.719, 10.214, 6.139], [3.318, 1.574, 5.88], [5.481, 2.404, 7.664], [1.753, 7.162, 12.558], [0.211, 9.439, 15.934], [8.514, 4.124, 6.266], [2.428, 0.848, 9.978], [6.064, 8.851, 5.514], [6.404, 1.952, 10.649], [6.996, 5.712, 12.342], [1.253, 4.799, 7.976], [1.948, 7.523, 10.979], [6.409, 2.386, 23.774], [9.58, 9.258, 21.427], [7.873, 2.384, 25.167], [9.755, 1.998, 13.059], [5.3, 4.062, 21.93], [1.156, 5.886, 23.778], [1.156, 9.391, 23.774], [1.158, 2.389, 23.784], [9.131, 9.399, 23.576], [3.92, 7.64, 25.533], [4.455, 6.71, 13.069], [10.355, 0.681, 21.989], [3.998, 5.366, 19.622], [6.726, 4.132, 25.596], [3.883, 9.4, 23.578], [4.013, 9.599, 21.458], [5.714, 10.198, 15.151], [3.918, 4.138, 25.544], [5.296, 7.634, 24.068], [7.878, 5.883, 25.166], [7.709, 9.427, 18.576], [1.481, 7.639, 25.586], [9.134, 2.387, 23.585], [5.29, 0.636, 24.066], [4.348, 2.809, 17.997], [5.234, 0.862, 21.963], [2.395, 3.734, 21.607], [0.04, 0.639, 24.069], [9.612, 3.548, 17.042], [7.66, 2.978, 17.241], [6.685, 8.484, 20.219], [6.731, 7.634, 25.592], [4.64, 6.253, 17.683], [9.106, 0.381, 18.473], [7.878, 9.388, 25.163], [0.926, 2.311, 21.302], [8.152, 1.022, 16.645], [5.46, 2.755, 19.843], [2.628, 5.886, 25.163], [6.405, 9.386, 23.778], [2.627, 2.388, 25.171], [9.166, 4.138, 25.54], [7.862, 4.677, 20.688], [1.474, 0.636, 25.595], [5.082, 9.748, 19.738], [5.306, 8.009, 21.802], [0.435, 5.62, 19.961], [7.964, 1.976, 19.043], [9.165, 0.636, 25.541], [0.129, 7.514, 21.988], [2.604, 0.847, 21.352], [5.949, 4.845, 20.082], [6.723, 0.636, 25.592], [10.284, 3.947, 21.957], [3.916, 0.639, 25.54], [1.477, 4.14, 25.598], [0.043, 7.639, 24.064], [3.972, 2.504, 21.298], [9.448, 5.778, 21.304], [0.042, 4.136, 24.072], [8.331, 7.552, 20.954], [9.133, 5.889, 23.58], [9.17, 7.64, 25.534], [3.885, 5.884, 23.58], [2.627, 9.391, 25.162], [3.883, 2.391, 23.586], [5.29, 4.133, 24.071], [3.285, 4.101, 17.079], [6.407, 5.882, 23.781], [5.01, 8.158, 14.931], [7.815, 10.192, 21.084], [0.702, 5.596, 16.114], [2.6, 8.573, 20.582], [1.989, 10.488, 19.001], [3.069, 6.59, 10.337], [3.302, 0.654, 15.062], [2.48, 6.206, 21.228], [10.144, 3.863, 14.734], [9.346, 2.956, 11.001], [4.771, 8.241, 16.941], [4.341, 2.831, 13.932], [5.802, 2.162, 16.698], [6.069, 6.834, 19.175], [2.646, 2.44, 11.971], [2.888, 2.431, 19.396], [7.508, 1.991, 21.402], [1.116, 4.196, 18.197], [0.319, 0.069, 12.524], [6.963, 7.952, 14.396], [5.331, 6.476, 10.767], [3.574, 0.865, 17.367], [10.319, 9.677, 19.654], [7.727, 3.453, 15.107], [7.412, 1.119, 14.284], [5.878, 10.33, 17.48], [5.908, 4.626, 14.252], [0.146, 0.003, 17.161], [0.254, 1.891, 19.483], [2.67, 4.817, 13.226], [9.485, 4.833, 12.424], [6.078, 4.414, 18.012], [5.268, 6.068, 15.759]]}, "structure_after_r2SCAN": {"cell_angstrom": [10.5, 10.5, 31.0], "elements": "O O O O Si O Si O O O O O Si O O Si Si Si O Si Si O O O Si O Si O O Si O O O Si O O O O O Si Si O O Si O O O O O Si Si O O O O O O Si Si O Si O O O Si Si O O Si O O Si O Hf Hf O O O O O O O O O O O O Hf O O Hf Hf O O O Hf Hf O O Hf O Hf Hf O Hf Hf Hf Hf O O Hf O Hf O O O O O O O O O O Hf O O O O Hf Hf Hf Hf O O O O Hf O Hf O O Hf O O O Pr O Pr Pr Pr Pr O O O O O O Pr Pr Pr O Pr O O O Pr Pr Pr O O O O O O", "tags": "010011110010000101000110111100010010000011101100100010111111000110101101212112222211122112221222111211121121112222121111211121222112122222212111111111111111111111111111111111", "positions_angstrom": [[7.958, 3.794, 7.762], [6.158, 8.485, 10.105], [5.118, 6.359, 5.462], [9.864, 5.05, 6.212], [2.87, 9.812, 9.61], [0.747, 3.208, 9.882], [2.928, 3.184, 13.378], [9.822, 8.682, 15.268], [9.252, 0.925, 7.914], [0.346, 1.408, 5.781], [4.85, 1.611, 10.691], [6.62, 9.999, 7.776], [1.799, 3.466, 8.725], [5.679, 4.941, 7.551], [5.818, 0.955, 5.603], [3.056, 6.29, 13.37], [1.825, 1.175, 6.458], [2.141, 6.835, 16.2], [1.164, 7.209, 6.669], [4.845, 2.131, 6.154], [5.746, 4.946, 5.918], [6.49, 3.472, 9.845], [4.092, 9.042, 13.605], [1.703, 10.051, 6.464], [3.327, 2.11, 10.49], [1.649, 8.363, 16.382], [8.696, 6.093, 12.109], [7.08, 2.209, 12.052], [5.318, 7.782, 7.792], [0.31, 5.913, 7.243], [3.46, 8.271, 6.117], [1.928, 2.469, 14.398], [8.858, 8.914, 8.943], [5.643, 9.071, 8.725], [2.467, 9.112, 11.014], [2.117, 8.838, 8.543], [7.311, 4.863, 5.454], [4.976, 3.59, 5.402], [1.847, 2.175, 7.746], [2.095, 8.552, 6.944], [9.57, 7.535, 9.559], [9.453, 7.148, 13.091], [7.408, 0.943, 9.781], [9.296, 1.217, 6.284], [3.146, 6.813, 14.893], [3.284, 3.39, 9.471], [4.357, 10.012, 9.043], [9.771, 6.56, 8.269], [8.553, 6.757, 10.575], [6.4, 3.652, 8.235], [5.002, 7.804, 6.192], [8.697, 2.614, 5.708], [0.494, 7.616, 10.351], [8.28, 0.032, 5.735], [9.847, 0.468, 10.4], [9.226, 9.847, 13.059], [1.453, 10.078, 14.374], [8.805, 0.081, 9.259], [8.962, 8.478, 13.892], [3.008, 6.54, 17.527], [6.719, 10.214, 6.139], [3.318, 1.574, 5.88], [5.481, 2.404, 7.664], [1.93, 7.085, 12.52], [0.703, 9.465, 15.659], [8.514, 4.124, 6.266], [2.435, 0.84, 9.963], [6.064, 8.851, 5.514], [6.419, 1.94, 10.637], [7.166, 5.651, 12.401], [1.253, 4.799, 7.976], [2.03, 7.495, 10.954], [6.937, 2.42, 23.329], [10.129, 9.283, 20.996], [8.401, 2.417, 24.722], [9.962, 2.092, 12.906], [5.905, 4.027, 21.471], [1.684, 5.92, 23.332], [1.684, 9.424, 23.329], [1.686, 2.423, 23.339], [9.659, 9.433, 23.131], [4.448, 7.674, 25.088], [4.591, 6.232, 12.883], [10.916, 0.68, 21.549], [4.562, 5.322, 19.223], [7.254, 4.166, 25.151], [4.411, 9.434, 23.132], [4.536, 9.646, 21.007], [6.0, 10.293, 14.837], [4.446, 4.172, 25.099], [5.824, 7.668, 23.622], [8.406, 5.917, 24.721], [8.103, 9.276, 18.054], [2.009, 7.673, 25.141], [9.662, 2.421, 23.14], [5.818, 0.67, 23.621], [4.937, 2.933, 17.522], [5.776, 0.915, 21.512], [2.934, 3.779, 21.147], [0.568, 0.673, 23.624], [10.132, 3.53, 16.747], [8.232, 2.971, 16.922], [7.195, 8.472, 19.772], [7.259, 7.668, 25.147], [5.056, 6.347, 17.32], [9.464, 0.228, 18.138], [8.406, 9.422, 24.718], [1.427, 2.386, 20.973], [8.535, 0.955, 16.34], [6.01, 2.744, 19.361], [3.156, 5.92, 24.718], [6.933, 9.419, 23.332], [3.155, 2.421, 24.726], [9.694, 4.172, 25.095], [8.418, 4.662, 20.281], [2.002, 0.67, 25.15], [5.624, 9.791, 19.326], [5.812, 8.041, 21.362], [0.95, 5.616, 19.554], [8.526, 1.931, 18.691], [9.693, 0.67, 25.096], [0.682, 7.54, 21.53], [3.156, 0.935, 20.835], [6.53, 4.868, 19.632], [7.251, 0.67, 25.147], [10.818, 4.022, 21.554], [4.444, 0.673, 25.095], [2.005, 4.174, 25.153], [0.571, 7.673, 23.619], [4.496, 2.574, 20.805], [9.956, 5.813, 20.892], [0.57, 4.17, 23.627], [8.839, 7.585, 20.57], [9.661, 5.923, 23.135], [9.698, 7.674, 25.088], [4.413, 5.918, 23.135], [3.155, 9.425, 24.716], [4.411, 2.425, 23.14], [5.818, 4.166, 23.626], [4.22, 4.426, 16.513], [6.935, 5.916, 23.336], [5.486, 8.209, 14.655], [8.424, 10.239, 20.455], [1.078, 5.661, 15.957], [3.123, 8.657, 20.12], [2.446, 10.669, 18.587], [3.216, 6.697, 10.247], [3.738, 0.543, 14.645], [2.954, 6.299, 20.724], [10.503, 4.011, 14.452], [9.312, 2.933, 10.921], [5.065, 8.367, 16.637], [4.457, 2.846, 13.697], [6.302, 2.264, 16.154], [6.572, 6.827, 18.766], [2.638, 2.394, 11.931], [3.446, 2.604, 18.831], [7.939, 2.041, 20.979], [1.618, 4.16, 17.884], [0.73, 0.304, 12.308], [7.409, 8.252, 14.103], [5.51, 6.444, 10.78], [4.052, 0.972, 16.902], [10.856, 9.678, 19.219], [8.228, 3.464, 14.83], [7.882, 1.096, 14.077], [6.265, 10.415, 17.122], [6.112, 4.392, 14.39], [0.569, 0.111, 16.797], [0.894, 2.057, 19.123], [2.478, 4.74, 13.294], [9.67, 4.819, 12.178], [6.782, 4.379, 17.62], [5.917, 6.292, 15.493]]}, "notes_on_the_results": {"known_limit": "Where our DFT code holds a lanthanide's 4f shell in the core, it uses pslibrary's PAW files with an added f projector. That projector was set by agreement with VASP, so a repeat in VASP isn't wholly independent. "}, "run_times": ["melt and quench of 2 cells with the learned potential PET-MAD, 64 runs (174 atoms): 2,315 to 6,805 s each on 4 vCPUs (AMD EPYC, Intel Xeon).", "r²SCAN relaxation in our DFT code, 128 runs (174 atoms): 188 to 1,014 s each on 16 vCPUs (AMD EPYC, Intel Xeon).", "HSE06 single point in our DFT code, 4 runs (174 atoms): 614 to 946 s each on 16 vCPUs (AMD EPYC, Intel Xeon)."]}